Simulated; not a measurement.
{"formula": "MnAuSn", "space_group": "F-43m", "property": "vacancy", "of": {"defect": "Au vacancy", "charge": 0}, "method": {"name": "r²SCAN supercell, relaxed in a fixed cell", "program": "dft", "known_error": "In 25 pure metals the vacancy's energy was 0.3 eV from the measured one on average and up to 1.1 eV off; no alloy or metallic compound was checked, and of magnetic compounds only two oxides, whose O vacancies were 0.3 and 0.9 eV too high."}, "notes": ["It is in a ferromagnetic supercell of 48 atoms that repeats every 11.0 Å.", "In the compound the chemical potential of Au is at most its element's, and wherever it is lower, the vacancy costs less by as much.", "The values leave out spin–orbit coupling.", "The remaining notes are on the crystal's structure and ground state.", "r²SCAN can give a metal moments that are too large, or that the real one lacks, and can choose the wrong order.", "r²SCAN's large moments on Mn made several metals' volumes over 5% too large in our tests."], "values": {"formation_energy_with_its_atom_put_in_its_element_eV": 1.66, "the_same_with_no_atom_moved_eV": 2.08, "element_as": "fcc Au (space group Fm-3m)", "change_of_net_moment_muB": -0.3}, "structure": {"cell": {"a": 6.344}, "sites": [["Mn", "4a", 0, 0, 0], ["Au", "4c", 0.25, 0.25, 0.25], ["Sn", "4b", 0.5, 0.5, 0.5]], "relaxed_in": "r²SCAN", "starting_structure": "a calculated one from the Materials Project"}, "ground_state": {"method": "r²SCAN", "program": "dft", "energy_above_hull_meV_per_atom": 0, "magnetic_order": "ferromagnetic"}, "notes_on_the_results": {"notes": ["Relaxing moves the nearest atoms: 4 Mn by 0.15 Å inwards; 4 Sn by 0.22 Å inwards.", "A learned potential (PET-OMat) gave DFT its first guess, and found no other low minimum by pushing the atoms around this vacancy."]}, "run_times": {"this_property": ["The learned potential PET-OMat, relaxations of a supercell with a vacancy (47 atoms, 1 defect position): 31 s on 16 vCPUs (AMD EPYC).", "r²SCAN relaxation in a fixed cell, 2 runs (3×3×3 k-mesh, spin-polarised): 31 s (47 atoms, 4 steps) and 63 s (48 atoms, 3 steps) on 16 vCPUs.", "r²SCAN single point, 2 runs (3 atoms, spin-polarised): 8 s (432 k-points) and 21 s (3,456 k-points) on 4 vCPUs (Intel Xeon).", "r²SCAN single point, 2 runs (47 atoms, spin-polarised): 72 s (3×3×3 k-mesh) and 1.9 min (6×6×6 k-mesh) on 16 vCPUs (Intel Xeon).", "Together these used 85 vCPU-minutes.", "Its runs, timed or not, include those on the perfect crystal, but not any shared ones behind its element's energy."]}}